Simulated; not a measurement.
{"formula": "YZr2InN", "space_group": "P4/mmm", "property": "relaxed structure and formation energy", "method": {"name": "r²SCAN", "program": "dft", "known_error": "On compounds other than oxides and halides in our tests, it missed measured formation enthalpies by 0.06 eV per atom and volumes by 1.6% on average. Its competing phases and elements may have used any of our builds. Put on one zero, their energies agreed within 0.13 meV per atom in nine of ten, but about one magnetic run in fifty ended in another state."}, "notes": ["A learned potential took the relaxation's first steps, and DFT finished it. No distortion of lower symmetry was looked for, except any that an order of spins or orbitals brings, so the crystal may be unstable against one.", "The hull is built from a list of measured and predicted phases of these elements, in the same method. Most of those were relaxed by a learned potential and then loosely by DFT, which in a few left the potential's cell as it was.", "In our tests the cohesive energies of 22 transition metals missed by 0.4 eV per atom on average, and a compound carries its elements' errors in proportion.", "The states at the Fermi level are averaged over about 0.1 eV.", "Our list of phases has no other structure of this formula, so none was compared."], "structure": {"cell": {"a": 4.508, "c": 4.803}, "sites": [["Y", "1a", 0, 0, 0], ["Zr", "2e", 0, 0.5, 0.5], ["In", "1c", 0.5, 0.5, 0], ["N", "1b", 0, 0, 0.5]], "relaxed_in": "r²SCAN", "before_relaxation": {"source": "a calculated one from the Alexandria database", "space_group": "P4/mmm", "cell": {"a": 4.531, "c": 4.829}, "sites": [["Y", "1a", 0, 0, 0], ["Zr", "2e", 0, 0.5, 0.5], ["In", "1c", 0.5, 0.5, 0], ["N", "1b", 0, 0, 0.5]]}}, "values": {"formation_energy_eV_per_atom": -1.001, "energy_above_hull_meV_per_atom": 99, "cohesive_energy_eV_per_atom": 5.54, "band_gap_eV": 0.0, "states_at_fermi_level_per_eV_per_atom": 0.72, "unenhanced_sommerfeld_coefficient_mJ_per_K2_per_mol_of_atoms": 1.7, "density_g_per_cm3": 6.81, "volume_Å3_per_atom": 19.52, "magnetic_order": "none", "dimensions_of_bonding": 3, "is_polar": false, "nearest_neighbours_Å": {"Zr–N": 2.25, "Y–N": 2.4, "Y–In": 3.19}, "neighbours": {"Y": "2 N at 2.40 Å (180° apart), 4 In at 3.19 Å and 8 Zr at 3.29 Å", "Zr": "2 N at 2.25 Å (180° apart), 4 Zr at 3.19 Å, 4 Y at 3.29 Å and 4 In at 3.29 Å", "In": "4 Y at 3.19 Å and 8 Zr at 3.29 Å [cuboctahedron]", "N": "4 Zr at 2.25 Å and 2 Y at 2.40 Å [NZr₄Y₂ octahedron]"}, "lowest_mixture_of_other_formulas": [{"formula": "Zr3InN", "space_group": "Cmcm", "share_of_atoms": 0.667, "formation_energy_eV_per_atom": -1.06, "structure_is_by_analogy": true}, {"formula": "Y3InN", "space_group": "Pm-3m", "share_of_atoms": 0.333, "formation_energy_eV_per_atom": -1.178, "structure_is_by_analogy": true}], "energy_above_that_mixture_meV_per_atom": 99}, "notes_on_the_results": {"notes": ["The formation energy is relative to hcp Y (ferromagnetic in r²SCAN, unlike the real metal; the moments lower that metal by about 40 meV per Y atom), ω-Zr (lower in r²SCAN than its usual form), tetragonal In and N₂ molecules.", "Weak moments appear on a coarse mesh of k-points, but not on the finest."]}, "run_times": {"relaxation_and_ground_state": ["The learned potential PET-MAD, first guess at the structure, which DFT may not use (5 atoms): 21 s on 4 vCPUs (AMD EPYC).", "r²SCAN single point, 14 runs: from 5 s (5 atoms, 320 k-points, light settings) to 43 s (10 atoms, 200 k-points, spin-polarised, light settings) on 4 vCPUs, summing to 4.0 min.", "r²SCAN relaxation, 2 runs (5 atoms, 360 k-points, spin-polarised, 6 steps): 20 to 31 s each on 4 vCPUs.", "r²SCAN single point with band energies (5 atoms, 432 k-points, bands at 228 k-points): 16 s on 4 vCPUs (Intel Xeon).", "Together these used 22 vCPU-minutes."]}}